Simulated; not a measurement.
{"formula": "Pt3In7", "space_group": "Im-3m", "property": "relaxed structure and formation energy", "method": {"name": "r²SCAN", "program": "our DFT code", "known_error": "On alloys and other crystals with few anions or none in our tests, it missed measured formation enthalpies by 0.05 eV per atom and volumes by 1.5% on average."}, "notes": ["A learned potential took the relaxation's first steps, and DFT finished it. No distortion of lower symmetry was looked for, except any that an order of spins or orbitals brings, so the crystal may be unstable against one.", "The values with spin–orbit coupling rest on a further run, with no atom moved. All the others leave it out. In our tests on six compounds, our DFT code and VASP differed by 0.01 eV per atom on average in the coupling's effect on the formation energy.", "The hull is built from a list of measured and predicted phases of these elements, in the same method. Most of those were relaxed by a learned potential and then loosely by DFT, which in a few left the potential's cell as it was.", "In our tests the cohesive energies of 22 transition metals missed by 0.4 eV per atom on average, and a compound carries its elements' errors in proportion.", "The states at the Fermi level are averaged over about 0.1 eV.", "A label such as In1 counts that element's sites, in the structure's order.", "The formation energy is relative to fcc Pt and tetragonal In.", "Our list of phases has no other structure of this formula, so none was compared."], "structure": {"cell": {"a": 9.506}, "sites": [["Pt", "12e", 0.3455, 0, 0], ["In", "12d", 0.25, 0, 0.5], ["In", "16f", 0.1626, 0.1626, 0.1626]], "relaxed_in": "r²SCAN", "before_relaxation": {"source": "a measured one from the Crystallography Open Database", "space_group": "Im-3m", "cell": {"a": 9.427}, "sites": [["Pt", "12e", 0.3462, 0, 0], ["In", "12d", 0.25, 0, 0.5], ["In", "16f", 0.1627, 0.1627, 0.1627]]}}, "values": {"formation_energy_eV_per_atom": -0.535, "energy_above_hull_meV_per_atom": 11, "cohesive_energy_eV_per_atom": 3.92, "band_gap_eV": 0.0, "states_at_fermi_level_per_eV_per_atom": 0.19, "unenhanced_sommerfeld_coefficient_mJ_per_K2_per_mol_of_atoms": 0.45, "density_g_per_cm3": 10.74, "volume_Å3_per_atom": 21.48, "magnetic_order": "none", "formation_energy_with_spin_orbit_eV_per_atom": -0.517, "band_gap_with_spin_orbit_eV": 0.0, "states_at_fermi_level_with_spin_orbit_per_eV_per_atom": 0.2, "dimensions_of_bonding": 3, "is_polar": false, "nearest_neighbours_Å": {"Pt–In": 2.79}, "neighbours": {"Pt": "8 In at 2.79 Å and 1 Pt at 2.94 Å", "In1": "4 Pt at 2.79 Å and 4 In at 3.36 Å", "In2": "3 Pt at 2.79 Å and 4 In (1 at 2.88 and 3 at 3.09 Å)"}, "lowest_mixture_of_other_formulas": [{"formula": "PtIn2", "space_group": "Fm-3m", "share_of_atoms": 0.9, "formation_energy_eV_per_atom": -0.608, "structure_is_from": "the Materials Project"}, {"formula": "In", "share_of_atoms": 0.1}], "energy_above_that_mixture_meV_per_atom": 11}, "measured": ["Measured at an unlisted temperature: a = 9.427 Å (Friedrich and Köhler, Zeitschrift für Kristallographie - New Crystal Structures 217, 24, 2002; COD 8100596). The relaxed volume is 2.5% larger. In the measured cell, the relaxed fractional coordinates put every atom within 0.01 Å of its measured place.", "Measured: volume 20.95 Å³/atom (293 K, diffraction)."], "notes_on_the_results": {"notes": ["The relaxed crystal is itself among the listed phases, one from the Materials Project, and the Materials Project or the COD lists a sample in its space group.", "No lower state came from starting with parallel spins.", "Its electrons could fill whole bands, but these overlap the next by at least 1.59 eV."]}, "run_times": {"relaxation_and_ground_state": ["Our DFT code, r²SCAN single point, 5 runs (20 atoms): from 38 s (6×6×6 k-mesh) to 2.7 min (5×5×5 k-mesh, spin-polarised, light settings) on 4 vCPUs (Intel Xeon), summing to 6.8 min.", "Our DFT code, r²SCAN relaxation (20 atoms, 5×5×5 k-mesh, 5 steps): 31 s on 16 vCPUs (AMD EPYC).", "Our DFT code, r²SCAN single point with band energies (20 atoms, 5×5×5 k-mesh, bands at 29 k-points): 12 s on 16 vCPUs (AMD EPYC).", "Our DFT code, r²SCAN single point with density of states (20 atoms, 4×4×4 k-mesh, 8×8×8 k-mesh for the density of states): 7 s on 16 vCPUs (AMD EPYC).", "Our DFT code, r²SCAN+SOC single point with density of states (20 atoms, 4×4×4 k-mesh, 8×8×8 k-mesh for the density of states): 3.0 min on 16 vCPUs (AMD EPYC).", "Together these used 89 vCPU-minutes."]}}